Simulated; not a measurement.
{"formula": "Ni5Rh4Ir", "space_group": "C2/m", "property": "Bader charges", "method": {"name": "r²SCAN, with Bader's analysis of the density", "program": "our DFT code", "known_error": "In our tests on over 100 crystals, our DFT code's and VASP's mean charges of an element differed by 0.01 e in the median, and by about 0.3 e at most, in perchlorates, where our DFT code's match a calculation with all the electrons."}, "notes": ["A Bader charge is not an oxidation state: in a salt it's usually smaller, and in an alloy it also counts how the atoms share the space.", "Our own script averages the atoms' charges, and gives any maximum of the density on a bond between two like atoms of a non-metal or metalloid to those atoms.", "Electrons between the atoms, as in an electride, count as an atom's unless the density has a maximum there.", "The values leave out spin–orbit coupling.", "The remaining notes are on the crystal's structure and ground state.", "r²SCAN can give a metal moments that are too large, or that the real one lacks, and can choose the wrong order."], "structure": {"cell": {"a": 13.331, "b": 3.678, "c": 5.169, "beta": 101.54}, "sites": [["Ni", "2a", 0, 0, 0], ["Ni", "4i", 0.2018, 0, 0.1017], ["Ni", "4i", 0.4009, 0, 0.7033], ["Rh", "4i", 0.2005, 0, 0.6003], ["Rh", "4i", 0.4001, 0, 0.1878], ["Ir", "2c", 0, 0, 0.5]], "relaxed_in": "r²SCAN", "starting_structure": "a calculated one from the Alexandria database"}, "values": {"mean_charges_e": {"Ni": 0.19, "Rh": -0.16, "Ir": -0.31}, "mean_basin_volumes_Å3": {"Ni": 10.4, "Rh": 14.1, "Ir": 15.6}}, "ground_state": {"method": "r²SCAN", "program": "our DFT code", "energy_above_hull_meV_per_atom": 39, "magnetic_order": "ferromagnetic"}, "run_times": {"this_property": ["Our DFT code, r²SCAN single point with Bader charges (10 atoms, 756 k-points, spin-polarised): 78 s on 16 vCPUs (AMD EPYC)."]}}